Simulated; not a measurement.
{"formula": "RbSiH3", "space_group": "P2_1/m", "property": "phonon spectrum", "method": {"name": "harmonic phonons by finite displacements in r²SCAN", "program": "The DFT code for the forces and phonopy 4.13 for the interpolation, with our own scripts for the force constants and sums", "known_error": "In our tests of r²SCAN on insulators without moments, the highest optical frequency at Γ, without any longitudinal shift, was typically 1.3% from the measured one (91 crystals) and the entropy at 298 K 1.2% (62), with nine in ten within about 6 and 4%, but one soft polar mode was 30% too low."}, "notes": ["The force constants are from frozen waves at 10 distinct wavevectors, on a superlattice that is at least 14 Å across.", "The LO–TO splitting is from Born charges and ε∞ found by perturbation theory with r²SCAN.", "The optical frequencies at Γ are without the shift of the longitudinal modes.", "The sums over the modes are given whether or not the crystal survives to each temperature, and leave out anharmonicity and thermal expansion.", "An instability between the calculated wavevectors could be missed, as could a weak one to a uniform strain.", "The Debye temperature is that of a Debye spectrum with the same mean frequency, and can lie far from the usual one, which rests on the sound waves.", "The dispersion's lines are in the reciprocal axes of the conventional cell, and run from Γ up to the wave that doubles the primitive cell. A point with * is interpolated, which is least sure for the lowest branches, and can make a real mode imaginary. At ζ = 0 the longitudinal modes have their shift for that direction.", "Wavevectors q are in the reciprocal axes of the conventional cell.", "The remaining notes are on the crystal's structure and ground state.", "The gap in r²SCAN is typically 20 to 30% too narrow, by our tests."], "values": {"has_imaginary_modes": false, "highest_frequency_cm-1": 1984, "optical_frequencies_at_gamma_cm-1": [54, 54, 64, 101, 108, 125, 126, 128, 143, 296, 345, 378, 384, 388, 427, 906, 911, 980, 984, 992, 993, 1878, 1897, 1906, 1927, 1951, 1953], "highest_longitudinal_frequency_at_gamma_cm-1": 1975, "frequencies_at_zone_boundary_cm-1": {"q = (0, 0, 1/2)": [30, 32, 41, 48, 69, 78, 105, 108, 121, 126, 129, 141, 310, 332, 373, 383, 395, 426, 912, 925, 986, 986, 992, 994, 1890, 1896, 1930, 1931, 1951, 1953], "q = (0, 1/2, 0)": [45, 45, 57, 57, 72, 72, 109, 109, 122, 122, 133, 133, 319, 319, 383, 383, 417, 417, 908, 908, 987, 987, 999, 999, 1902, 1902, 1925, 1925, 1952, 1952], "q = (1/2, 1/2, 1/2)": [48, 48, 55, 55, 63, 63, 118, 118, 122, 122, 141, 141, 310, 310, 386, 386, 414, 414, 912, 912, 988, 988, 993, 993, 1890, 1890, 1919, 1919, 1973, 1973], "q = (1/2, 1/2, 0)": [50, 50, 58, 58, 67, 67, 115, 115, 121, 121, 140, 140, 314, 314, 380, 380, 414, 414, 914, 914, 987, 987, 993, 993, 1899, 1899, 1910, 1910, 1973, 1973], "q = (1/2, 0, 1/2)": [52, 57, 61, 66, 67, 81, 93, 114, 119, 131, 136, 147, 309, 328, 372, 384, 394, 427, 916, 917, 986, 989, 990, 994, 1891, 1895, 1910, 1917, 1971, 1984], "q = (1/2, 0, 0)": [53, 61, 64, 66, 71, 87, 96, 110, 117, 128, 135, 145, 297, 346, 377, 384, 392, 426, 912, 927, 983, 987, 993, 993, 1884, 1900, 1901, 1926, 1972, 1981], "q = (0, 1/2, 1/2)": [55, 55, 61, 61, 87, 87, 105, 105, 117, 117, 129, 129, 313, 313, 390, 390, 416, 416, 909, 909, 987, 987, 998, 998, 1886, 1886, 1930, 1930, 1952, 1952]}, "dispersion_cm-1": {"(ζ, 0, 0)": {"ζ = 0": [0, 0, 0, 54, 54, 64, 108, 109, 125, 126, 143, 154, 296, 345, 378, 384, 388, 427, 911, 927, 982, 984, 992, 993, 1878, 1898, 1906, 1927, 1951, 1973], "ζ = 1/4*": [33, 38, 57, 59, 62, 68, 104, 111, 121, 131, 140, 146, 299, 344, 377, 384, 389, 428, 912, 926, 982, 986, 992, 993, 1880, 1901, 1904, 1926, 1962, 1977], "ζ = 1/2": [53, 61, 64, 66, 71, 87, 96, 110, 117, 128, 135, 145, 297, 346, 377, 384, 392, 426, 912, 927, 983, 987, 993, 993, 1884, 1900, 1901, 1926, 1972, 1981]}, "(0, ζ, 0)": {"ζ = 0": [0, 0, 0, 54, 54, 64, 101, 125, 126, 128, 142, 143, 296, 345, 378, 384, 388, 427, 906, 911, 980, 992, 993, 1001, 1897, 1906, 1927, 1932, 1951, 1953], "ζ = 1/4*": [24, 32, 45, 58, 61, 66, 103, 120, 121, 129, 136, 140, 299, 339, 381, 386, 395, 426, 906, 910, 983, 990, 995, 1001, 1892, 1913, 1920, 1931, 1951, 1953], "ζ = 1/2": [45, 45, 57, 57, 72, 72, 109, 109, 122, 122, 133, 133, 319, 319, 383, 383, 417, 417, 908, 908, 987, 987, 999, 999, 1902, 1902, 1925, 1925, 1952, 1952]}, "(0, 0, ζ)": {"ζ = 0": [0, 0, 0, 54, 54, 64, 108, 108, 125, 126, 143, 148, 297, 345, 378, 384, 388, 427, 911, 924, 984, 988, 992, 993, 1878, 1906, 1927, 1934, 1951, 1953], "ζ = 1/4*": [20, 20, 42, 49, 52, 74, 108, 109, 122, 125, 137, 145, 302, 339, 375, 380, 393, 428, 911, 924, 985, 987, 993, 993, 1883, 1902, 1927, 1934, 1951, 1953], "ζ = 1/2": [30, 32, 41, 48, 69, 78, 105, 108, 121, 126, 129, 141, 310, 332, 373, 383, 395, 426, 912, 925, 986, 986, 992, 994, 1890, 1896, 1930, 1931, 1951, 1953]}}, "density_of_states": {"bin_width_cm-1": 100, "percent_of_modes": [20, 20, 1, 15, 4, 0, 0, 0, 0, 20, 0, 0, 0, 0, 0, 0, 0, 0, 5, 15]}, "mean_frequency_cm-1": 689, "mean_frequency_by_element_cm-1": {"Rb": 65, "Si": 201, "H": 1059}, "debye_temperature_of_the_mean_frequency_K": 1321, "widest_gap_cm-1": 877, "branch_groups": [{"branches": 12, "range_cm-1": [0, 155], "kinetic_energy_percent": {"Rb": 50, "Si": 46}}, {"branches": 2, "range_cm-1": [296, 346], "kinetic_energy_percent": {"H": 98}}, {"branches": 4, "range_cm-1": [372, 429], "kinetic_energy_percent": {"H": 99}}, {"branches": 2, "range_cm-1": [906, 936], "kinetic_energy_percent": {"H": 93}}, {"branches": 4, "range_cm-1": [980, 1001], "kinetic_energy_percent": {"H": 98}}, {"branches": 4, "range_cm-1": [1878, 1935], "kinetic_energy_percent": {"H": 97}}, {"branches": 2, "range_cm-1": [1951, 1984], "kinetic_energy_percent": {"H": 97}}], "zero_point_energy_meV_per_atom": 128.0, "vibrational_free_energy_meV_per_atom": {"50 K": 127, "100 K": 124, "200 K": 110, "298 K": 90, "600 K": 1, "1000 K": -163}, "vibrational_entropy_J_per_K_mol_atoms": {"50 K": 3.9, "100 K": 9.2, "200 K": 16.8, "298 K": 22.3, "600 K": 34.0, "1000 K": 44.5}, "isochoric_heat_capacity_J_per_K_mol_atoms": {"50 K": 5.9, "100 K": 9.3, "200 K": 12.7, "298 K": 14.7, "600 K": 18.9, "1000 K": 21.8}, "isochoric_specific_heat_at_298_K_J_per_g_K": 0.632, "mean_on_site_force_constant_N_per_m": {"Rb": 25, "Si": 259, "H": 92}, "rms_displacement_along_one_axis_at_298_K_Å": {"Rb": 0.175, "Si": 0.171, "H": 0.236}, "rms_displacement_along_one_axis_at_0_K_Å": {"Rb": 0.059, "Si": 0.073, "H": 0.166}, "rms_displacement_by_axis_at_298_K_Å": {"Rb": {"a": 0.178, "b": 0.175, "c": 0.177}, "Si": {"a": 0.16, "b": 0.179, "c": 0.173}, "H": {"a": 0.241, "b": 0.223, "c": 0.234}}}, "structure": {"cell": {"a": 4.946, "b": 5.512, "c": 7.106, "beta": 109.05}, "sites": [["Rb", "2e", 0.1119, 0.25, 0.2481], ["Si", "2e", 0.4293, 0.25, 0.8165], ["H", "2e", 0.131, 0.25, 0.838], ["H", "4f", 0.3535, 0.0463, 0.6589]], "relaxed_in": "r²SCAN", "starting_structure": "a calculated one from the Open Quantum Materials Database"}, "ground_state": {"method": "r²SCAN", "program": "dft", "energy_above_hull_meV_per_atom": 42, "magnetic_order": "none"}, "notes_on_the_results": {"notes": ["The zone's boundary is listed only where a wave doubles the cell. The softest mode there has 76% of its kinetic energy on Rb and 22% on Si, and moves the atoms mostly along a."]}, "run_times": {"this_property": ["r²SCAN single point (10 atoms, 192 k-points): 14 s on 4 vCPUs (AMD EPYC).", "r²SCAN single point, 107 runs: from 6 s (10 atoms, 192 k-points) to 22 s (40 atoms, 48 k-points) on 16 vCPUs (AMD EPYC), summing to 22 min.", "r²SCAN DFPT permittivity and Born charges with their ground state (10 atoms, 80 k-points, further k-points of its own for the field's response): 10 s on 16 vCPUs (AMD EPYC).", "phonopy, phonon spectrum and thermal properties from given force constants (10 atoms): 4 s on 4 vCPUs (AMD EPYC).", "phonopy, phonon density of states from given force constants (10 atoms): 2 s on 4 vCPUs (AMD EPYC).", "phonopy, phonon dispersion from given force constants (10 atoms): 2 s on 4 vCPUs (AMD EPYC).", "Together these used 5.9 vCPU-hours."]}}